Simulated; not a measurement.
{"formula": "SrTe2F10", "space_group": "C2/c", "property": "large polarons", "method": {"name": "r²SCAN+rVV10, by Fröhlich's model and Feynman's solution of it, from the band masses, the Born charges and the vibrations at Γ, with the response to a field in r²SCAN", "program": "dft", "known_error": "In our tests on six simple semiconductors and halides, the electrons' coupling lay within 20% of the value that follows from measurements in five (listed by Devreese, arXiv:cond-mat/0004497) and was half of it in CuCl (whose measured phonon we took from memory), and holes, edges of d or f bands and compounds of Pb, Bi or Po weren't tested."}, "notes": ["Spin–orbit coupling is left out. Where an edge is made of the levels of Te, other than s levels, it can change that carrier's mass severalfold, and the other values change with the mass.", "Masses are in electron masses, at the polar phonons' energy from each band edge, and α is the Fröhlich coupling. The model leaves out short-range forces, which can trap a carrier whatever its α.", "Here k is in the reciprocal vectors of the cell that is given.", "The remaining notes are on the crystal's structure and ground state.", "The gap of a halide in r²SCAN+rVV10 is typically 25 to 35% too narrow, by our tests."], "caution": "Some of these results are doubtful; see the notes after them.", "values": {"electron_frohlich_coupling": 5.97, "electron_polaron_binding_meV": null, "electron_polaron_mass_m_e": null, "hole_frohlich_coupling": 8.93, "hole_polaron_binding_meV": null, "hole_polaron_mass_m_e": null, "mean_longitudinal_polar_phonon_meV": 40}, "structure": {"cell": {"a": 16.938, "b": 4.642, "c": 9.758, "beta": 110.91}, "sites": [["Sr", "4e", 0, 0.0509, 0.25], ["Te", "8f", 0.1578, 0.4648, 0.5598], ["F", "8f", 0.0587, 0.251, 0.5502], ["F", "8f", 0.0692, 0.4181, 0.8636], ["F", "8f", 0.1055, 0.2657, 0.1567], ["F", "8f", 0.1653, 0.1006, 0.4532], ["F", "8f", 0.2019, 0.2629, 0.7459]], "relaxed_in": "r²SCAN+rVV10", "starting_structure": "a calculated one from the Open Quantum Materials Database"}, "ground_state": {"method": "r²SCAN+rVV10", "program": "dft", "energy_above_hull_meV_per_atom": 0, "magnetic_order": "none"}, "notes_on_the_results": {"notes": ["ε∞ is 2.58 and ε₀ is 9.52, and 1/ε∞ − 1/ε₀, as a mean over directions, is 0.279. The longitudinal polar modes that screen most lie between 15 and 77 meV. One mean stands for them only roughly.", "Electrons, at a point near k = (1, 0.35, 0): the conductivity mass is 1.2, and α uses ⟨√m⟩² = 1.2. Summed over the polar modes, α is 5.97, and with a mean phonon of 40 meV the length √(ħ/2mω) is 8.9 Å. The polaron is bound by 267 meV, and its mass is 8.3. The polaron's binding and mass count as no value, since so strongly coupled a carrier may well trap itself and hop, which a large polaron's model doesn't describe.", "Holes, at a point near k = (0, 0.31, 0): the conductivity mass is 2.2, and α uses ⟨√m⟩² = 2.6. Summed over the polar modes, α is 8.93, and with a mean phonon of 40 meV the length √(ħ/2mω) is 6.1 Å. The polaron is bound by 448 meV, and its mass is 370. With the band's anisotropy, the coupling is taken to add to the polaron's mass as α = 10.77 would in a round band. By direction and band, the masses run from about 1.2 to 8.4 or more, so one mass stands for them only roughly. The polaron's binding and mass count as no value, since so strongly coupled a carrier may well trap itself and hop, which a large polaron's model doesn't describe."]}, "run_times": {"this_property": ["r²SCAN+rVV10 finite-difference Γ-point phonons with their ground state (26 atoms, 36 k-points): 4.2 min on 16 vCPUs (Intel Xeon).", "r²SCAN DFPT permittivity and Born charges with their ground state (26 atoms, 36 k-points, further k-points of its own for the field's response): 22 s on 16 vCPUs (AMD EPYC).", "r²SCAN+rVV10 single point with band energies, 4 runs (26 atoms, 36 k-points): from 6 s (bands at 1 k-point) to 27 s (bands at 197 k-points) on 16 vCPUs (Intel Xeon), summing to 66 s.", "Together these used 90 vCPU-minutes."]}}